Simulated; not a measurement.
{"formula": "Ba3Pt4In4", "space_group": "Immm", "property": "electric field gradients and quadrupole couplings", "method": {"name": "r²SCAN", "program": "dft", "known_error": "These runs use's own PAW data, which differ from the ground state's."}, "notes": ["The gradients are for atoms at rest. Vzz is the tensor's principal value of largest size. A coupling is the size of eQVzz/h, for the isotope's tabulated quadrupole moment Q (Stone, IAEA, INDC(NDS)-0833, 2021). A site's number counts its element's sites in the structure's order.", "Spin–orbit coupling is left out, which can move the gradients at and beside Pt and In. In our tests it moved some heavy elements' by next to nothing, and Bi's in Bi₂Se₃ by over half."], "caution": "Some of these results are doubtful; see the notes after them.", "values": {"sites": {"Ba1": {"Vzz_1e21_V_per_m2": -2.16, "asymmetry": 0.63, "isotope": "137Ba", "quadrupole_coupling_size_MHz": 12.3, "highest_NQR_line_MHz": 6.55}, "Ba2": {"Vzz_1e21_V_per_m2": -10.2, "asymmetry": 0.6, "isotope": "137Ba", "quadrupole_coupling_size_MHz": 58.3, "highest_NQR_line_MHz": 30.9}, "Pt1": {"Vzz_1e21_V_per_m2": -41.2, "asymmetry": 0.32, "Vzz_axis": "along c"}, "Pt2": {"Vzz_1e21_V_per_m2": 21.0, "asymmetry": 0.24, "Vzz_axis": "along c"}, "In": {"Vzz_1e21_V_per_m2": -7.91, "asymmetry": 0.34, "isotope": "115In", "quadrupole_coupling_size_MHz": 148, "highest_NQR_line_MHz": 24.4}}}, "structure": {"cell": {"a": 4.406, "b": 8.269, "c": 15.303}, "sites": [["Ba", "2a", 0, 0, 0], ["Ba", "4j", 0.5, 0, 0.3872], ["Pt", "4h", 0, 0.227, 0.5], ["Pt", "4i", 0, 0, 0.2234], ["In", "8l", 0, 0.3058, 0.3226]], "relaxed_in": "r²SCAN", "starting_structure": "a calculated one from the Open Quantum Materials Database"}, "ground_state": {"method": "r²SCAN", "program": "dft", "energy_above_hull_meV_per_atom": 0, "magnetic_order": "none"}, "notes_on_the_results": {"notes": ["By Löwdin's projections in the DFT code, Pt1's d orbitals hold 9.21 electrons, and dxy + dx²−y² − (dxz + dyz)/2 − dz² is +0.10, with z along the axis of Vzz; Pt2's d orbitals hold 9.14 electrons, and dxy + dx²−y² − (dxz + dyz)/2 − dz² is −0.12, with z along the axis of Vzz. These counts move charge from anions to cations, so they compare only between sites with like neighbours, and to about 0.03 electron. A positive imbalance makes Vzz more positive, but uneven p orbitals, which aren't counted, often outweigh it.", "The gradient at Pt1 and Pt2 is what is left of large parts that cancel.", "At Ba1, Ba2 and In, a coarser mesh of k-points may change the gradient by up to a quarter, or by 0.04 × 10²¹ V/m² where it is small.", "We haven't compared a gradient at Pt1 and Pt2 with measurement, so the known error doesn't cover it."]}, "run_times": {"this_property": ["r²SCAN single point with electric field gradients (11 atoms, 768 k-points): 65 s on 4 vCPUs (Intel Xeon).", "r²SCAN single point with electric field gradients on a coarser k-mesh as a check (11 atoms, 384 k-points): 33 s on 4 vCPUs (Intel Xeon).", "r²SCAN single point (11 atoms, 384 k-points): 19 s on 16 vCPUs (AMD EPYC).", "Together these used 12 vCPU-minutes."]}}